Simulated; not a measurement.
{"formula": "La4CuAu", "space_group": "Pnma", "property": "plasma frequency and Fermi velocity", "method": {"name": "r²SCAN", "program": "The DFT code and BoltzTraP2 26.3.1", "known_error": "In our tests on 28 metals, its plasma frequencies missed the measured ones by 13% in the median and were mostly too high, most of all in the magnets Fe and FeSn, at 1.7 and 2.6 times the measured."}, "notes": ["BoltzTraP2 interpolated the bands from 1008 irreducible k-points. The sums over the Fermi surface are at 300 K, without spin–orbit coupling. The plasma frequency is Drude's, unscreened. All electrons are taken to have one mean free path λ, which isn't calculated. Correlations that make electrons heavier are left out."], "caution": "The crystal's structure or ground state is in some doubt; see the notes after the results.", "values": {"plasma_frequency_eV": 2.05, "rms_fermi_velocity_1e5_m_per_s": 2.16, "resistivity_times_mean_free_path_1e-16_ohm_m2": 28.5, "lowest_plasma_frequency_eV": 1.15, "highest_plasma_frequency_eV": 2.65, "resistivity_times_mean_free_path_along_best_axis_1e-16_ohm_m2": 18.5, "resistivity_times_mean_free_path_along_worst_axis_1e-16_ohm_m2": 66.6}, "structure": {"cell": {"a": 8.409, "b": 3.987, "c": 20.929}, "sites": [["La", "4c", 0.038, 0.25, 0.0662], ["La", "4c", 0.3424, 0.25, 0.9382], ["La", "4c", 0.3716, 0.25, 0.1623], ["La", "4c", 0.4738, 0.25, 0.7151], ["Cu", "4c", 0.2086, 0.25, 0.552], ["Au", "4c", 0.2386, 0.25, 0.3171]], "relaxed_in": "r²SCAN", "starting_structure": "a calculated one from the Alexandria database"}, "ground_state": {"method": "r²SCAN", "program": "dft", "energy_above_hull_meV_per_atom": 65, "magnetic_order": "none"}, "notes_on_the_results": {"notes": ["The plasma frequency is 2.65 eV along b, 2.07 along a and 1.15 along c, with a root mean square of 2.05. On their own k-mesh, these sums have 1.01 states per eV and atom at the Fermi level.", "The resistivity times λ is 18.5 × 10⁻¹⁶ Ω m² along b, 27.5 along a and 66.6 along c, with a harmonic mean of 28.5.", "The remaining notes are on the crystal's structure and ground state.", "Started from a learned potential's guess instead, DFT relaxes the crystal into another form, with space group Pnma and 29.62 Å³ per atom, which is 7 meV per atom lower, and which the energy above the hull doesn't count."]}, "run_times": {"this_property": ["r²SCAN single point with band energies, 10 runs (24 atoms, 64 k-points): from 38 s (bands at 33 k-points) to 5.1 min (bands at 504 k-points) on 16 vCPUs (Intel Xeon), summing to 29 min.", "BoltzTraP2, band interpolation and Boltzmann transport, 5 runs (24 atoms): from 4 s (19 bands, 33 irreducible k-points) to 8 s (21 bands, 1,008 irreducible k-points) on 4 vCPUs (Intel Xeon), summing to 27 s.", "Together these used 7.6 vCPU-hours."]}}